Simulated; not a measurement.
{"formula": "BaWO4", "space_group": "I4_1/a", "property": "a first look at the mean thermal expansion and, from orthorhombic up, each axis's", "method": {"name": "quasi-harmonic phonons in a learned potential, starting from the crystal as relaxed in r²SCAN", "program": "the learned potential PET-OMat", "settings": {"potential": "PET-OMat"}, "run_in": "PET-OMat", "by_quantity": ["bulk modulus: PET-OMat, Reuss's bound at 300 K, on a structure that the potential relaxed and DFT didn't", "Grüneisen parameter: PET-OMat, quasi-harmonic to first order, on a structure that the potential relaxed and DFT didn't, at 300 K", "heat capacity: PET-OMat, quasi-harmonic to first order, at constant pressure, on a structure that the potential relaxed and DFT didn't, at 300 K", "linear thermal expansion: PET-OMat, quasi-harmonic to first order, on a structure that the potential relaxed and DFT didn't, at 300 K; a mean over directions"], "in_general": "The potential, not DFT, relaxes the crystal, whose phonons are calculated with it pulled and pushed. Grüneisen's relation gives the expansion, at the volume of 0 K. A potential's phonons can change erratically with strain. Which axis expands most is often wrong. The potential gives the forces and stresses. Our own scripts relax the crystal and take its compliance and force constants by finite differences, phonopy interpolates those, and the scripts sum over the modes.", "caveats": ["This first-order formula was chosen here over the full quasi-harmonic one because it matched measured expansions better, and this crystal may have been among those compared."]}, "caution": "Some of these results are doubtful; see the notes after them.", "values": {"mean_linear_thermal_expansion_at_300_K_by_a_learned_potential_in_10⁻⁶/K": 14.9, "mean_linear_thermal_expansion_from_300_to_1000_K_by_a_learned_potential_in_10⁻⁶/K": null, "mean_Grüneisen_parameter_at_300_K_by_a_learned_potential": 1.26, "thermal_pressure_coefficient_at_300_K_by_a_learned_potential_in_MPa/K": 2.33, "Reuss_bulk_modulus_at_300_K_by_a_learned_potential_in_GPa": "49.6 (and 53.7 at 0 K without vibrations)", "heat_capacity_at_constant_pressure_at_300_K_by_a_learned_potential_in_J/(K·mol_of_atoms)": 20.1, "thermal_expansion_along_a_at_300_K_by_a_learned_potential_in_10⁻⁶/K": 8.6, "thermal_expansion_along_b_at_300_K_by_a_learned_potential_in_10⁻⁶/K": 8.6, "thermal_expansion_along_c_at_300_K_by_a_learned_potential_in_10⁻⁶/K": 27.5}, "structure": {"origin_choice": 2, "cell": {"a": 5.644, "c": 12.687}, "sites": [["Ba", "4a", 0, 0.25, 0.125], ["W", "4b", 0, 0.25, 0.625], ["O", "16f", 0.125, 0.0196, 0.7036]], "relaxed_in": "r²SCAN", "starting_structure": "a calculated one from the Materials Project"}, "notes_on_the_results": {"notes": ["Thermal expansion, quasi-harmonic to first order, in the learned potential PET-OMat, which learned PBE. The potential itself relaxed the crystal, to 17.67 Å³ per atom, and every value here is for that structure, which DFT didn't relax. The phonons are on a dense mesh, with the crystal pulled and pushed a little. The axes are those of its cell in I4_1/a, with a = 5.74 and c = 12.87 Å. The values along them are very unsure: the length of our pulls alone can part two equivalent directions by 10 × 10⁻⁶/K, as it did when hcp Zr was treated as orthorhombic. It leaves out electrons, spins, defects, melting and other changes of phase, and any anharmonicity beyond the modes' shift with strain. PET-OMat learned the oxides and fluorides of W with a Hubbard U.", "At 300 K the mean linear coefficient is 14.9 × 10⁻⁶/K: 8.6 across c and 27.5 along c. The mean coefficient is 11.2 at 100 K, 13.9 at 200 K, 15.3 at 400 K and 15.6 at 500 K. By 700 K its length along an axis has changed by over 1.7%, beyond which this first-order theory isn't trusted. At face value, and if the crystal stays solid, it gives an average of 15.7 from 300 to 1000 K, which isn't counted as a result. The modes and the stiffness are kept as at 0 K, so a real crystal's coefficient usually rises further when hot.", "At 300 K the coefficient is the mean Grüneisen parameter, 1.26, times the heat capacity, 1.84 J/(K cm³), over three times the bulk modulus, 52.1 GPa by Reuss's bound, all at the volume that zero-point motion gives at 0 K. The first two multiply to the thermal pressure coefficient, by which the pressure rises at fixed volume: 2.33 MPa/K.", "The lowest third of the modes, at 80 cm⁻¹ on average and with 47% of their kinetic energy on Ba, have a Grüneisen parameter of 1.95, and add 9.6 × 10⁻⁶/K to the mean coefficient. For the middle third (227 cm⁻¹, 92% on O) those are 0.94 and 4.2, and for the highest (648 cm⁻¹, 93% on O) 0.46 and 1.1.", "If the cell were held, the thermal pressure would grow by 2.11 across c and 2.58 along c, in MPa/K. The compliances that turn that into strain, at the volume of 0 K, are S₁₁ + S₁₂ = 10.3, S₁₃ = −5.13 and S₃₃ = 19.1 per TPa.", "Zero-point motion changes the static crystal's volume by +0.59%, and warming to 300 K by a further +1.01%. That takes the bulk modulus from the static crystal's 53.7 GPa to 49.6. The heat capacity at 300 K is 19.8 J/(K·mol of atoms) at constant volume, and 20.1 at constant pressure."], "on_the_method": {"caveats": ["The phonons are on a dense mesh, with the crystal pulled and pushed a little. The axes are those of its cell in I4_1/a, with a = 5.74 and c = 12.87 Å. The values along them are very unsure: the length of our pulls alone can part two equivalent directions by 10 × 10⁻⁶/K, as it did when hcp Zr was treated as orthorhombic. It leaves out electrons, spins, defects, melting and other changes of phase, and any anharmonicity beyond the modes' shift with strain."]}}, "run_times": {"this_calculation": ["The learned potential PET-OMat, relaxation (12 atoms): 9 s on 4 vCPUs (AMD EPYC).", "The learned potential PET-OMat, relaxation, and quasi-harmonic phonons in supercells (12-atom unit cell): 71 s on 4 vCPUs (AMD EPYC).", "Together these used 5.3 vCPU-minutes."]}}